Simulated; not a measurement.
{"formula": "Sc3MgFe2", "space_group": "P4/mmm", "property": "magnetic ground state among collinear orders", "method": {"name": "r²SCAN", "program": "dft", "known_error": "On metals of V to Ni other than oxides and halides in our tests, it told rightly whether a magnet has a net moment or is an antiferromagnet in 82 of 96, made strong magnets' net moments 14% too large on average, and gave moments to 13 of 22 that have no magnetic order. Its competing phases and elements may have used any of our builds. Put on one zero, their energies agreed within 0.13 meV per atom in nine of ten, but about one magnetic run in fifty ended in another state."}, "notes": ["The moments are spins alone, and a site's is that within a sphere whose radius is about 0.4 of its atom's shortest bond.", "A label such as Sc1 counts that element's sites, in the structure's order.", "r²SCAN puts the magnetic metals Cr, Fe and Co too low in energy beside many of their compounds, so one that has been made can seem unstable, most of all where that element is among its competing phases.", "Plain r²SCAN's moments in the antiferromagnetic metals that we tested were about right where the measured ones are large, but 1 to 2 μB too high where those are about 2 μB or less. Plain r²SCAN also gives moments, small or large, to many metals that have no magnetic order."], "caution": "Some of these results are doubtful; see the notes after them.", "values": {"magnetic_order": "antiferromagnetic", "kind_of_order_is_decided_in_this_method": true, "net_moment_μB_per_formula_unit": 0.0, "site_moments_μB": {"Sc1": [0.4, -0.4], "Sc2": [0.25, -0.25], "Fe": [2.61, -2.61]}, "list_of_orders": [{"order": "the ground state's order (spins opposed in none of the Fe–Fe pairs at 2.70 Å, none at 3.36 Å and all at 7.50 Å)", "energy_meV_per_magnetic_atom": -5.3}, {"order": "parallel spins", "energy_meV_per_magnetic_atom": 0}, {"order": "spins opposed in none of the Fe–Fe pairs at 2.70 Å, 1/4 at 3.36 Å and none at 7.50 Å", "energy_meV_per_magnetic_atom": 96}, {"order": "spins opposed in none of the Fe–Fe pairs at 2.70 Å, half at 3.36 Å and all at 7.50 Å", "energy_meV_per_magnetic_atom": 103}, {"order": "spins opposed in all of the Fe–Fe pairs at 2.70 Å, none at 3.36 Å and all at 7.50 Å", "energy_meV_per_magnetic_atom": 224}]}, "structure": {"cell": {"a": 3.351, "c": 10.298}, "sites": [["Sc", "1a", 0, 0, 0], ["Sc", "2g", 0, 0, 0.2899], ["Mg", "1d", 0.5, 0.5, 0.5], ["Fe", "2h", 0.5, 0.5, 0.131]], "relaxed_in": "r²SCAN", "starting_structure": "a calculated one from the Alexandria database"}, "ground_state": {"method": "r²SCAN", "program": "dft", "energy_above_hull_meV_per_atom": 102}, "notes_on_the_results": {"notes": ["By their coarse meshes of k-points, the list's energies can be several meV off.", "Spins are parallel out to 7.49 Å, and opposed in all of the Fe–Fe pairs at 7.60 Å and in none at 7.96 Å. The spins form (001) layers 2.7 to 7.6 Å apart, two up and two down.", "This is the lowest state found from 15 collinear starts. The list's distances and energies, per Fe, are from rougher runs with fewer k-points, on the structure relaxed from parallel spins. With the two compared states relaxed and with the full k-points, this state lies 7.5 meV per Fe below parallel spins. The list leaves out further states, from +124 up."]}}